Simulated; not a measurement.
{"formula": "AgNiAuO4", "space_group": "Imma", "property": "relaxed structure and formation energy", "method": {"name": "r²SCAN+U (U = 2.4 eV on Ni)", "program": "our DFT code", "known_error": "On oxides and halides with a U in our tests, it missed measured formation enthalpies by 0.03 eV per atom and volumes by 1% on average. Its competing phases and elements may have used any of our builds. Put on one zero, their energies agreed within 0.13 meV per atom in nine of ten, but about one magnetic run in fifty ended in another state."}, "notes": ["A learned potential took the relaxation's first steps, and DFT finished it. No distortion of lower symmetry was looked for, except any that an order of spins or orbitals brings, so the crystal may be unstable against one.", "The values with spin–orbit coupling rest on a further run, with no atom moved and the spins started along c. All the others leave it out. In our tests on six compounds, our DFT code and VASP differed by 0.01 eV per atom on average in the coupling's effect on the formation energy.", "The hull is built from a list of measured and predicted phases of these elements, in the same method. Most of those were relaxed by a learned potential and then loosely by DFT, which in a few left the potential's cell as it was.", "The energies of the metals with a U, and of O₂, F₂ and Cl₂, each have a shift that is fitted to measured formation enthalpies.", "The states at the Fermi level are averaged over about 0.1 eV.", "A label such as O1 counts that element's sites, in the structure's order.", "The formation energy is relative to fcc Ag, Ni's fitted energy, fcc Au and O₂'s fitted energy.", "Our list of phases has no other structure of this formula, so none was compared.", "r²SCAN+U can choose the wrong magnetic order, or give one to a crystal that really has none."], "caution": "Some of these results are doubtful; see the notes after them.", "structure": {"cell": {"a": 6.031, "b": 6.475, "c": 8.878}, "sites": [["Ag", "4e", 0, 0.25, 0.6519], ["Ni", "4c", 0.25, 0.25, 0.25], ["Au", "4a", 0, 0, 0], ["O", "8h", 0, 0.044, 0.2255], ["O", "8i", 0.214, 0.25, 0.008]], "relaxed_in": "r²SCAN+U (U = 2.4 eV on Ni)", "before_relaxation": {"source": "a calculated one from the Alexandria database", "space_group": "Imma", "cell": {"a": 6.133, "b": 6.569, "c": 8.964}, "sites": [["Ag", "4e", 0, 0.25, 0.6513], ["Ni", "4c", 0.25, 0.25, 0.25], ["Au", "4a", 0, 0, 0], ["O", "8h", 0, 0.0441, 0.2273], ["O", "8i", 0.2158, 0.25, 0.0078]]}}, "values": {"formation_energy_eV_per_atom": -0.415, "energy_above_hull_meV_per_atom": 120, "band_gap_eV": 0.0, "states_at_fermi_level_per_eV_per_atom": 0.38, "unenhanced_sommerfeld_coefficient_mJ_per_K2_per_mol_of_atoms": 0.9, "density_g_per_cm3": 8.19, "volume_Å3_per_atom": 12.38, "magnetic_order": "ferromagnetic", "kind_of_order_is_decided_in_this_method": false, "net_moment_μB_per_formula_unit": 1.7, "formation_energy_with_spin_orbit_eV_per_atom": -0.44, "band_gap_with_spin_orbit_eV": 0.0, "states_at_fermi_level_with_spin_orbit_per_eV_per_atom": 0.37, "dimensions_of_bonding": 3, "is_polar": false, "nearest_neighbours_Å": {"Au–O": 2.02, "Ni–O": 2.02, "Ag–O": 2.19}, "neighbours": {"Ag": "4 O (2 at 2.19 and 2 at 2.23 Å) [AgO₄ tetrahedron, angles 101 to 120°]", "Ni": "6 O (4 at 2.02 and 2 at 2.16 Å) [NiO₆ octahedron, angles 80 to 100°]", "Au": "6 O (2 at 2.02 and 4 at 2.07 Å) [AuO₆ octahedron, angles 77 to 103°]", "O1": "1 Au at 2.02 Å, 2 Ni at 2.02 Å and 1 Ag at 2.19 Å", "O2": "2 Au at 2.07 Å, 1 Ni at 2.16 Å and 1 Ag at 2.23 Å"}, "shortest_distances_of_other_pairs_Å": {"Ni–Ni": 3.02, "Ni–Au": 3.13, "Au–Au": 3.24, "Ag–Ag": 3.48, "Ag–Au": 3.49, "Ag–Ni": 3.68}, "lowest_mixture_of_other_formulas": [{"formula": "AgAu2O4", "space_group": "I4_1/a", "share_of_atoms": 0.5, "formation_energy_eV_per_atom": -0.278, "structure_is_from": "OQMD"}, {"formula": "AgNiO2", "space_group": "P6_3/mmc", "share_of_atoms": 0.286, "formation_energy_eV_per_atom": -0.76, "structure_is_from": "the Materials Project"}, {"formula": "Ni7O8", "space_group": "Fm-3m", "share_of_atoms": 0.153, "formation_energy_eV_per_atom": -1.166, "structure_is_from": "our own calculations"}, {"formula": "O2", "share_of_atoms": 0.061}], "energy_above_that_mixture_meV_per_atom": 120}, "notes_on_the_results": {"notes": ["Through its 4 O, Ag shares corners with 6 Ni and 6 Au. Through its 6 O, Ni shares edges with 2 Ni and 4 Au, and corners with 6 Ag. Through its 6 O, Au shares edges with 4 Ni and 2 Au, and corners with 6 Ag.", "The magnetic order is undecided, since the lowest states are too close to rank with confidence.", "Occupations of the d shells' natural orbitals, out of 1 for each spin, with U = 2.4 eV on Ni: Ni, majority 1.00, 0.99 × 3, 0.96 and minority 1.00, 0.99 × 2, 0.19, 0.13.", "The electrons with a U may settle in several states, and this is the lowest that a search found in this cell.", "The crystal comes out as a metal with its U, which suits insulators: a U favours moments, and an order of charges or orbitals that would open a gap can be missed."]}, "run_times": {"relaxation_and_ground_state": ["The learned potential PET-OMat, first guess at the structure, which DFT may not use (14 atoms): 13 s on 4 vCPUs (Intel Xeon).", "Our DFT code, r²SCAN+U single point, 12 runs (14 atoms): from 8 s (3×3×3 k-mesh, spin-polarised, light settings) to 2.0 min (180 k-points, spin-polarised, light settings) on 4 vCPUs (AMD EPYC), summing to 5.3 min.", "Our DFT code, r²SCAN+U single point, 10 runs (spin-polarised): from 16 s (14 atoms, 180 k-points, light settings) to 95 s (28 atoms, 256 k-points) on 16 vCPUs (AMD EPYC), summing to 5.6 min.", "Our DFT code, r²SCAN+U search for the lowest filling of the orbitals, 2 runs (14 atoms, 16 k-points, spin-polarised, light settings): 12 to 27 s each on 4 vCPUs (AMD EPYC).", "Our DFT code, r²SCAN+U relaxation, 3 runs (spin-polarised): from 32 s (14 atoms, 6×6×6 k-mesh, 7 steps) to 2.9 min (28 atoms, 256 k-points, 5 steps) on 16 vCPUs (AMD EPYC), summing to 4.5 min.", "Our DFT code, r²SCAN+U single point with band energies, 2 runs (14 atoms, 8×8×8 k-mesh, spin-polarised): 24 s (bands at 33 k-points) and 30 s (bands at 225 k-points) on 16 vCPUs (AMD EPYC).", "Our DFT code, r²SCAN+U single point with density of states (14 atoms, 5×5×5 k-mesh, 10×10×10 k-mesh for the density of states, spin-polarised): 19 s on 16 vCPUs (AMD EPYC).", "Our DFT code, r²SCAN+U+SOC single point with density of states (14 atoms, 5×5×5 k-mesh, 10×10×10 k-mesh for the density of states): 2.7 min on 16 vCPUs (AMD EPYC).", "Together these used 4.1 vCPU-hours."]}}